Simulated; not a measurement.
{"formula": "Sc2O3", "space_group": "Ia-3", "property": "relaxed structure and ground state", "method": {"name": "r²SCAN0", "program": "dft", "in_general": "The crystal is relaxed with density functional theory in a plane-wave PAW code, using r²SCAN0, a hybrid of r²SCAN with a quarter of exact exchange, with spin. DFT starts from a learned potential's guess (PET-MAD or PET-OMat) where that lies near the starting structure, and from the starting structure too where the guess goes far. A few collinear magnetic orders are tried wherever a moment survives, and the relaxation keeps the starting symmetry unless such an order lowers it. All this is at 0 K, for perfectly ordered crystals, without zero-point energy, spin–orbit coupling, a Hubbard U or long-range dispersion forces. Here r²SCAN relaxes each crystal first and searches its magnetic orders. r²SCAN0 then relaxes it again on a coarser k-mesh, and its energy is corrected to the usual mesh by the change that r²SCAN shows between the two. In HSE06, where we tested it, that leaves an error of about 2 meV per atom in an insulator, and up to 20 in a metal. Where both functionals give a crystal no moments and a gap of over 0.15 eV, and r²SCAN shows that the coarser mesh displaces its structure, that is corrected in the same way."}, "structure": {"cell": {"a": 9.797}, "sites": [["Sc", "8a", 0, 0, 0], ["Sc", "24d", 0.2858, 0, 0.25], ["O", "48e", 0.0956, 0.1413, 0.6313]], "relaxed_in": "r²SCAN0", "starting_structure": "a measured one from the Crystallography Open Database", "before_relaxation": {"space_group": "Ia-3", "cell": {"a": 9.835}, "sites": [["Sc", "8a", 0, 0, 0], ["Sc", "24d", 0.2849, 0, 0.25], ["O", "48e", 0.0954, 0.1412, 0.6313]]}}, "values": {"volume_Å3_per_atom": 11.76, "density_g_per_cm3": 3.9, "formation_energy_eV_per_atom": -3.953, "band_gap_eV": 6.88, "least_direct_gap_eV": 6.88, "magnetic_order": "none"}, "measured": ["Measured at an unlisted temperature: a = 9.835 Å (Crystal Growth & Design, 2010; COD 4501808). The relaxed volume is 1.1% smaller. In the measured cell, the relaxed fractional coordinates put every atom within 0.01 Å of its measured place."], "notes_on_the_results": {"notes": ["Relaxed Sc₂O₃: space group Ia-3, 40 atoms in the primitive cell, 11.76 Å³ per atom, 3.90 g/cm³", "Neighbours: Sc1 has 6 O at 2.11 Å [ScO₆ octahedron, angles 81 to 99°]. Sc2 has 6 O (2 at 2.07, 2 at 2.11 and 2 at 2.15 Å). O has 4 Sc (1 at 2.07, 2 at 2.11 and 1 at 2.15 Å). The shortest Sc–Sc distance is 3.23 Å.", "Formation energy: −3.953 eV per atom, from hcp Sc (space group P6_3/mmc, ferromagnetic in the lowest state that our search found in r²SCAN0, unlike the real metal) and O₂ molecules.", "Magnetism: no moments.", "r²SCAN had relaxed the crystal to 11.89 Å³ per atom.", "Band gap (r²SCAN0): 6.88 eV, direct, at Γ. On this structure r²SCAN's gap is 4.47 eV, and direct."]}, "run_times": {"this_calculation": ["The learned potential PET-MAD, first guess at the structure, which DFT may not use (40 atoms): 12 s on 4 vCPUs (AMD EPYC).", "r²SCAN single point, 2 runs (40 atoms): 5 s (2×2×2 k-mesh) and 25 s (3×3×3 k-mesh, spin-polarised) on 4 vCPUs (AMD EPYC).", "r²SCAN single point, 2 runs (40 atoms, 5×5×5 k-mesh): 6 to 10 s each on 16 vCPUs (AMD EPYC).", "r²SCAN relaxation (40 atoms, 3×3×3 k-mesh, 4 steps): 12 s on 16 vCPUs (AMD EPYC).", "r²SCAN0 relaxation (40 atoms, 2×2×2 k-mesh, 4 steps): 2.2 min on 16 vCPUs (AMD EPYC).", "r²SCAN single point with band energies (40 atoms, 3×3×3 k-mesh, bands at 25 k-points): 11 s on 16 vCPUs (AMD EPYC).", "r²SCAN single point with band energies (40 atoms, 3×3×3 k-mesh, bands at 2 k-points): 9 s on 4 vCPUs (AMD EPYC).", "r²SCAN0 single point with band energies (40 atoms, 3×3×3 k-mesh, bands at 1 k-point): 2.3 min on 16 vCPUs (Intel Xeon).", "Together these used 87 vCPU-minutes."]}}